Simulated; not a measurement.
{"formula": "PaF5", "space_group": "I4/m", "property": "relaxed structure and formation energy", "method": {"name": "r²SCAN+rVV10", "program": "dft", "known_error": "On compounds of Pa to Cm in our tests, with or without rVV10, it missed over 50 measured formation enthalpies by 0.07 to 0.08 eV per atom and 147 volumes by 2.2% on average. Its competing phases and elements may have used any of our builds. Put on one zero, their energies agreed within 0.13 meV per atom in nine of ten, but about one magnetic run in fifty ended in another state."}, "notes": ["The values with spin–orbit coupling rest on a further run, with no atom moved. All the others leave it out. With Pa to Cm we haven't tested the coupling's effect on the formation energy against measurement, and it can differ much between functionals and between programs.", "The hull is built from a list of measured and predicted phases of these elements, in the same method. Most of those were relaxed by a learned potential and then loosely by DFT, which in a few left the potential's cell as it was.", "In our tests the cohesive energies of Th to Cm missed by up to 1 eV per atom.", "A label such as F1 counts that element's sites, in the structure's order.", "The formation energy is relative to tetragonal Pa and F₂ molecules.", "Few compounds of Pa have been made, so a missing competing phase is likelier than usual.", "Protactinium has no stable isotope, so this crystal is radioactive.", "Where empty 5f levels set the gap, that in r²SCAN+rVV10 can be far narrower than a hybrid functional's, and we haven't tested it against measurement.", "With spin–orbit coupling a gap in r²SCAN+rVV10 is usually too narrow, so it needn't be nearer the real one than the gap without."], "structure": {"cell": {"a": 6.327, "c": 4.507}, "sites": [["Pa", "2a", 0, 0, 0], ["F", "2b", 0, 0, 0.5], ["F", "8h", 0.1189, 0.3008, 0]], "relaxed_in": "r²SCAN+rVV10", "before_relaxation": {"source": "a calculated one, made by putting other elements into a structure from the Materials Project or the Crystallography Open Database and relaxing it with the learned potential PET-OMat", "space_group": "I4/m", "cell": {"a": 7, "c": 4.578}, "sites": [["Pa", "2a", 0, 0, 0], ["F", "2b", 0, 0, 0.5], ["F", "8h", 0.1073, 0.2728, 0]]}}, "values": {"formation_energy_eV_per_atom": -3.982, "energy_above_hull_meV_per_atom": 63, "cohesive_energy_eV_per_atom": 5.86, "band_gap_eV": 4.68, "gap_is_direct": false, "least_direct_gap_eV": 4.71, "density_g_per_cm3": 6.0, "volume_Å3_per_atom": 15.04, "magnetic_order": "none", "formation_energy_with_spin_orbit_eV_per_atom": -4.001, "band_gap_with_spin_orbit_eV": 4.3, "least_direct_gap_with_spin_orbit_eV": 4.35, "dimensions_of_bonding": 1, "is_polar": false, "nearest_neighbours_Å": {"Pa–F": 2.05}, "neighbours": {"Pa": "6 F (4 at 2.05 and 2 at 2.25 Å) [PaF₆ octahedron, uneven bonds]", "F1": "2 Pa at 2.25 Å (180° apart)", "F2": "1 Pa at 2.05 Å"}, "lowest_mixture_of_other_formulas": [{"formula": "Pa2F9", "space_group": "I-43m", "share_of_atoms": 0.917, "formation_energy_eV_per_atom": -4.149, "structure_is_by_analogy": true}, {"formula": "F2", "space_group": "Cmce", "share_of_atoms": 0.083, "formation_energy_eV_per_atom": -0.092, "structure_is_from": "the Materials Project"}], "energy_above_that_mixture_meV_per_atom": -171}, "measured": ["Measured on PaF5 (tetragonal, I-42d): density 6.28 g/cm³."], "notes_on_the_results": {"notes": ["DFT reaches this structure both by itself and after a learned potential has taken the relaxation's first steps. No distortion of lower symmetry was looked for, except any that an order of spins or orbitals brings, so the crystal may be unstable against one.", "Through its 6 F, Pa shares corners with 2 Pa (Pa–F–Pa 180°).", "The strongest bonds, judged by their lengths, form chains, and the shortest contact between those is F–F at 2.72 Å.", "The crystal lies 63 meV per atom above another structure of this formula, one from our own calculations in space group I-42d. That structure has a formation energy of −4.044 eV per atom and 14.3 Å³ per atom, and is listed with 24 atoms in its primitive cell. On its own mesh of k-points, that structure's gap is 4.4 eV in r²SCAN+rVV10.", "The relaxed crystal is itself among the listed phases, one built by analogy with a form of UF₅.", "No moments survive from a start with parallel spins.", "The band gap is indirect, from the zone-boundary point k = (0.5, 0.5, 0) to a point near k = (0.96, 0, 0.23). The least direct gap lies at the zone-boundary point k = (0.5, 0.5, 0). Here k is in the reciprocal axes of the conventional cell."]}, "run_times": {"relaxation_and_ground_state": ["r²SCAN+rVV10 single point, 3 runs (6 atoms, 96 k-points): from 4 s to 7 s (both of those: spin-polarised) on 4 vCPUs (AMD EPYC), summing to 15 s.", "r²SCAN+rVV10 relaxation, 3 runs (6 atoms): from 4 s (96 k-points, 3 steps) to 9 s (96 k-points, 7 steps) on 4 vCPUs (AMD EPYC), summing to 21 s.", "r²SCAN+rVV10 relaxation (6 atoms, 500 k-points, 2 steps): 5 s on 16 vCPUs (AMD EPYC).", "r²SCAN+rVV10 single point with band energies, 2 runs (6 atoms, 96 k-points): 5 s (bands at 24 k-points) and 7 s (bands at 108 k-points) on 4 vCPUs (AMD EPYC).", "r²SCAN+rVV10+SOC single point with band energies (6 atoms, 96 k-points, bands at 9 k-points): 6 s on 4 vCPUs (AMD EPYC).", "r²SCAN+rVV10+SOC single point with band energies (6 atoms, 96 k-points, with a search for the band edges over many further k-points): 8 s on 16 vCPUs (AMD EPYC).", "Together these used 7.1 vCPU-minutes."]}}